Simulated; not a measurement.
{"guest": "Zn", "face": "Al(111)", "about": "Zn in place of Al, from the face inwards. That bears on whether it gathers at the face of a growing film of Al, or is buried in it.", "method": "Plane-wave PAW DFT in VASP 6.6.1, with its usual datasets at 450 eV. rev-vdW-DF2 made the structures, from the proposals of the learned potential PET-MAD. RPBE, BEEF-vdW and r²SCAN+rVV10 are single points on those, with all lengths scaled to each one's own lattice. The face is an ideal one, in a small cell with no other defect, and energies are electronic unless they say otherwise. The slab is Al42, 11.7 Å thick with its lowest 14 atoms held, in a cell of 0.49 nm² by 25.2 Å. Its k-mesh is 3×3 for structures and 7×7 for energies, which are extrapolated from a Gaussian smearing of 0.2 eV, and have a dipole correction. The slab's runs have no spin, and each state was tested for a magnet from one start in rev-vdW-DF2. Against rev-vdW-DF2's, lengths are +0.6% in RPBE, -0.4% in BEEF-vdW, -1.3% in r²SCAN+rVV10. The guest is counted from solid Zn, and the atom that it replaces from solid Al.", "search": "One Al atom was replaced in each of 3 of its planes. At each site, PET-MAD relaxed 32 starts up to 1.5 Å off the site, and DFT the lowest one or two that stayed within 2.4 Å of it and left the other atoms on theirs. Any structure in which whole planes of the film had slid was set aside, even if lower, since these values are for the unfaulted film. The guest may be lower between the atoms, on top of the face, or where a neighbour has filled the site, none of which is sought here, and nor is any barrier.", "known_errors": ["Our check against measurements, mostly quoted ones, had only lone atoms in pure metals, with no halogen and only two on a lattice site. It added the interstitials' zero-point energies. For the deepest H's energy against the enthalpy of solution in the bulk, in 14 cases (H), rev-vdW-DF2 was off by a mean 0.11 eV (24% of their mean size), and by 21% in the changes between them, which met our mark. The first figure is 42% in RPBE, 52% in BEEF-vdW and 23% in r²SCAN+rVV10. For the face's state against the deepest, beside the enthalpy of segregation, in 15 cases (C, S, Si and H), rev-vdW-DF2 was off by a mean 0.29 eV (23% of their mean size), and by 56% in the changes between them, which missed our mark. The first figure is 25% in RPBE, 25% in BEEF-vdW and 30% in r²SCAN+rVV10. Those on a lattice site were off by 0.70 eV (50%) and 0.75 eV (79%), against measurements that we had marked beforehand as weak.", "In random samples, the differences between a case's states and tops moved by a mean 0.01 eV (1% of their mean size) and at most 0.10 eV, in 174 cases, with two more k-points each way in rev-vdW-DF2. Lone atoms' formation energies then moved by a mean 0.01 eV (1% of their mean size) and at most 0.14 eV, in 171 cases. The Bader charges' grid wasn't tested.", "Our DFT code, a second code with its own datasets, differed on the energies between states and tops by a mean 0.02 eV (1% of their mean size) and at most 0.14 eV, in 122 cases, and in r²SCAN+rVV10 by a mean 0.02 eV (1% of their mean size) and at most 0.15 eV, in 122 cases. It didn't repeat the formation energies.", "On lattice sites, a larger slab moved those differences in rev-vdW-DF2 by a mean 0.11 eV (13% of their mean size) and at most 0.53 eV, in 18 cases, and the formation energies by a mean 0.09 eV (5% of their mean size) and at most 0.59 eV, in 20 cases.", "Between the atoms, a larger slab moved those differences in rev-vdW-DF2 by a mean 0.08 eV (4% of their mean size) and at most 0.37 eV, in 9 cases, and the formation energies by a mean 0.05 eV (4% of their mean size) and at most 0.20 eV, in 9 cases.", "With three times the starts, on the same potential, 1 of 119 states and 1 of 15 tops were new or over 0.05 eV lower."], "sites": [{"site_under_the_outermost_atoms_Å": 0.0, "the_guest_lies": "in the site", "formation_energy_eV": {"rev-vdW-DF2": 0.0, "RPBE": -0.03, "BEEF-vdW": -0.05, "r²SCAN+rVV10": 0.06, "range": "0.11 eV, of values near zero", "signs": "differ"}, "energy_over_that_at_4.7_Å_eV": {"rev-vdW-DF2": -0.1, "RPBE": -0.15, "BEEF-vdW": -0.19, "r²SCAN+rVV10": -0.12, "range": "0.09 eV, 64% of their mean size", "signs": "agree"}, "in_rev-vdW-DF2": {"move_off_the_site_Å": 0.03, "height_over_the_clean_face's_outermost_atoms_Å": 0.03, "nearest_neighbours_Å": {"Al": [2.84, 2.84, 2.84, 2.84, 2.84, 2.84, 2.91, 2.91, 2.91]}, "bader_charge_e": -0.38, "largest_move_of_a_film_atom_Å": 0.03, "it_and_its_neighbours_Å": "Zn 0.00 0.00 0.03; Al -2.15 1.85 0.02; Al -0.53 -2.79 0.02; Al 2.68 0.93 0.02; Al -2.68 -0.94 0.02; Al 0.53 2.79 0.02; Al 2.15 -1.85 0.02; Al 0.54 -1.55 -2.37; Al -1.61 0.31 -2.37; Al 1.07 1.24 -2.37"}}, {"site_under_the_outermost_atoms_Å": 2.4, "the_guest_lies": "in the site", "formation_energy_eV": {"rev-vdW-DF2": 0.09, "RPBE": 0.1, "BEEF-vdW": 0.12, "r²SCAN+rVV10": 0.16, "range": "0.07 eV, 60% of their mean size", "signs": "agree"}, "energy_over_that_at_4.7_Å_eV": {"rev-vdW-DF2": -0.02, "RPBE": -0.01, "BEEF-vdW": -0.02, "r²SCAN+rVV10": -0.02, "range": "0.01 eV, of values near zero", "signs": "too near zero to tell"}, "in_rev-vdW-DF2": {"move_off_the_site_Å": 0.02, "height_over_the_clean_face's_outermost_atoms_Å": -2.38, "nearest_neighbours_Å": {"Al": [2.84, 2.85, 2.85, 2.85, 2.85, 2.85, 2.85, 2.85, 2.85, 2.89, 2.89, 2.89]}, "bader_charge_e": -0.52, "largest_move_of_a_film_atom_Å": 0.02, "it_and_its_neighbours_Å": "Zn 0.00 0.00 -2.38; Al 0.54 -1.56 -4.70; Al -1.62 0.31 -4.69; Al 1.08 1.25 -4.70; Al 0.53 2.80 -2.38; Al 2.16 -1.86 -2.38; Al -2.69 -0.94 -2.38; Al -0.54 -2.80 -2.38; Al -2.16 1.87 -2.38; Al 2.70 0.94 -2.38; Al 1.61 -0.31 0.01; Al -1.07 -1.24 0.01; Al -0.54 1.55 0.01"}}, {"site_under_the_outermost_atoms_Å": 4.7, "the_guest_lies": "in the site", "formation_energy_eV": {"rev-vdW-DF2": 0.11, "RPBE": 0.11, "BEEF-vdW": 0.14, "r²SCAN+rVV10": 0.18, "range": "0.07 eV, 52% of their mean size", "signs": "agree"}, "in_rev-vdW-DF2": {"move_off_the_site_Å": 0.03, "height_over_the_clean_face's_outermost_atoms_Å": -4.67, "nearest_neighbours_Å": {"Al": [2.82, 2.82, 2.82, 2.85, 2.85, 2.85, 2.85, 2.85, 2.85, 2.92, 2.92, 2.93]}, "bader_charge_e": -0.51, "largest_move_of_a_film_atom_Å": 0.01, "it_and_its_neighbours_Å": "Zn 0.00 0.00 -4.67; Al -1.09 -1.25 -2.40; Al -0.54 1.57 -2.39; Al 1.63 -0.32 -2.39; Al 2.69 0.93 -4.70; Al -2.69 -0.93 -4.70; Al 0.54 2.80 -4.70; Al -0.54 -2.80 -4.70; Al -2.16 1.87 -4.70; Al 2.16 -1.87 -4.70; Al -1.61 0.31 -7.09; Al 0.54 -1.55 -7.09; Al 1.08 1.25 -7.09"}}], "run_times": ["rev-vdW-DF2 single points on a crystal at several volumes in VASP, 2 runs (1 to 2 atoms): 364 to 471 s each on 16 vCPUs (AMD EPYC).", "RPBE single points on a crystal at several volumes in VASP, 2 runs (1 to 2 atoms): 19 to 47 s each on 16 vCPUs (AMD EPYC).", "BEEF-vdW single points on a crystal at several volumes in VASP, 2 runs (1 to 2 atoms): 263 to 347 s each on 16 vCPUs (AMD EPYC, Intel Xeon).", "r²SCAN+rVV10 single points on a crystal at several volumes in VASP, 2 runs (1 to 2 atoms): 100 to 166 s each on 16 vCPUs (AMD EPYC).", "a search with the learned potential PET-MAD, 4 runs (42 atoms): 34 to 40 s each on 16 vCPUs (AMD EPYC, Intel Xeon).", "rev-vdW-DF2 relaxation of a slab in VASP, with the learned potential PET-MAD choosing the steps, 5 runs (42 atoms): 198 to 358 s each on 16 vCPUs (AMD EPYC).", "rev-vdW-DF2 single point on a slab in VASP, with Bader's charges by critic2, 4 runs (42 atoms): 252 to 492 s each on 16 vCPUs (AMD EPYC, Intel Xeon).", "RPBE, BEEF-vdW and r²SCAN+rVV10 single points on a slab in VASP, 4 runs (42 atoms): 1,090 to 1,369 s each on 16 vCPUs (AMD EPYC, Intel Xeon).", "rev-vdW-DF2 test for spin in VASP, 4 runs (42 atoms): 370 to 473 s each on 16 vCPUs (AMD EPYC)."]}